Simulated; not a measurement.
{"formula": "Ga2AsP", "space_group": "I-42d", "property": "point defect", "of": {"defect": "P on Ga's site"}, "method": {"name": "r²SCAN supercell at one k-point, searched from several starting structures in PBEsol, corrected for its size, and set against HSE06's band edges", "program": "VASP 6.6.1, with our DFT code for the band edges and the permittivity, and pydefect 0.10.1 for the correction"}, "notes": ["Charges from +2 to −4 were calculated, in a supercell of 48 atoms whose images lie 10.4 Å apart. There, at one mean-value k-point, away from Γ, VASP relaxed 25 defect structures with PBEsol, and then, with r²SCAN, the best at each charge that the defect held. A relaxation stops, often at its first step in the second functional, once it is predicted to gain under 4 meV more in the first or 8 meV in the second, and that gain is counted. One that runs out of steps may have up to 50 meV left. The size correction (after Kumagai and Oba) uses a static permittivity of 12.3 to 12.4 by axis.", "The remaining notes are on the crystal's structure and ground state.", "The gap in r²SCAN is typically 20 to 30% too narrow, by our tests."], "caution": "Some of these results are doubtful; see the notes after them.", "values": {"host_band_gap_eV": 2.05, "stable_charges": [2, 1, 0, -1, -2], "transition_levels": [{"charges": "+2/+1", "above_valence_band_eV": 0.74, "below_conduction_band_eV": 1.32}, {"charges": "+1/0", "above_valence_band_eV": 0.98, "below_conduction_band_eV": 1.07}, {"charges": "0/-1", "above_valence_band_eV": 1.62, "below_conduction_band_eV": 0.43}, {"charges": "-1/-2", "above_valence_band_eV": 1.88, "below_conduction_band_eV": 0.17}], "formation_energy_with_fermi_level_at_valence_band_top_eV": {"+2": 0.43, "+1": 1.17, "0": 2.14, "-1": 3.76, "-2": 5.64, "-3": 8.25}, "formation_energy_with_fermi_level_in_mid_gap_eV": 2.14, "growth_for_these_energies": {"favours_the_defect": "most", "chemical_potentials_from_elements_at_0_K_eV": {"P": -0.14, "Ga": -0.91}, "in_equilibrium_with": ["elemental As", "solid GaAs from the Materials Project", "solid GaP from the Materials Project"]}, "opposite_growth": {"chemical_potentials_from_elements_at_0_K_eV": {"P": -1.05, "Ga": 0.0}, "in_equilibrium_with": ["elemental Ga", "solid GaP from the Materials Project"], "adds_to_formation_energy_eV": 1.81}, "unpaired_electrons": {"+2": 0, "+1": 1, "0": 0, "-1": 1, "-2": 0}, "capture_of_a_carrier": {"charge_before": 1, "captures": "electron", "zero_phonon_line_eV": 1.07, "relaxation_energy_eV": 0.36, "mean_phonon_energy_meV": 24, "huang_rhys_factor": null, "classical_barrier_to_nonradiative_capture_eV": 0.35, "emission_peak_if_radiative_eV": 0.71, "emission_width_at_300_K_eV": 0.33}}, "structure": {"cell": {"a": 5.558, "c": 11.104}, "sites": [["Ga", "8d", 0.2621, 0.25, 0.125], ["As", "4a", 0, 0, 0], ["P", "4b", 0, 0, 0.5]], "relaxed_in": "r²SCAN", "starting_structure": "a calculated one from the Alexandria database"}, "ground_state": {"method": "r²SCAN", "program": "our DFT code", "energy_above_hull_meV_per_atom": 3, "magnetic_order": "none"}, "notes_on_the_results": {"notes": ["Aligned by the mean electrostatic potential, HSE06's valence-band top lies 0.20 eV below r²SCAN's, and its conduction-band bottom 0.22 eV above r²SCAN's, whose gap is 1.63 eV with the supercell's settings. Unless it is said below, a deep level stays put while those edges move, so its depth changes by that edge's shift.", "At a charge of +2, it has 2 P at 2.25 Å and 2 As at 2.38 Å, where Ga had 2 P at 2.37 Å and 2 As at 2.45 Å. At a charge of +1, with one unpaired electron and 71% of the atoms' spin on one As and three P, it has 2 P at 2.31 Å and 2 As at 2.41 to 2.48 Å, where Ga had 2 P at 2.37 Å and 2 As at 2.45 Å. At a charge of 0, it has 2 P at 2.23 Å and 1 As at 2.36 Å, where Ga had 2 P at 2.37 Å and 2 As at 2.45 Å (of which 1 As is now 3.47 Å away), and lies 1.2 Å off the site. At a charge of −1, with one unpaired electron and 57% of the atoms' spin on one P and one As, it has 2 P at 2.19 Å and 1 As at 2.60 Å, where Ga had 2 P at 2.37 Å and 2 As at 2.45 Å (of which 1 As is now 3.50 Å away), and lies 1.3 Å off the site. At a charge of −2, it has 2 P at 2.14 Å, where Ga had 2 P at 2.37 Å and 2 As at 2.45 Å (of which 2 As are now 2.86 to 3.65 Å away), and lies 1.5 Å off the site.", "These energies put the crystal 3 meV per atom above its competing phases of other formulas, which is within the functional's error, so it is taken as level with them, which narrows the chemical potentials' range or fixes them.", "At a charge of +1 the defect can capture an electron from the conduction-band bottom, which frees 1.07 eV. The atoms then move, by 7.6 amu^½ Å in mass-weighted distance, and give 0.36 eV to phonons, so the emission peaks at 0.71 eV. Of that relaxation, 0.03 eV is the correction for the cell's size, mostly for the ions' polarisation beyond it. The motion and its forces are only those within the cell. By the forces that set off that motion, the phonons' mean energy is 24 meV, and so the Huang–Rhys factor is 15. That makes the band 0.22 eV wide at half its height in the cold, and 0.33 eV at 300 K. The two states' parabolas cross 0.35 eV up, which is the classical barrier to capture without light. Any error in HSE06's gap passes into these energies. Stiff modes rule the phonons' mean energy, and far softer ones the atoms' motion, so that Huang–Rhys factor can't be trusted. In our tests in GaN, this method's emission peaks were 0.15 to 0.9 eV too low.", "That near the conduction-band bottom, and at so high a charge, (−1/−2) may not lie in the gap at all, given the error of the correction for the cell's size.", "With the Fermi level at the valence-band top, the formation energy is 10.75 eV at a charge of −4. By these runs that charge is never stable, and in a larger cell the defect may not keep it.", "At a charge of −3, where it isn't stable, the last carriers may be the band's own, which only so small a cell holds near the defect. The level (−1/−2) lies inside r²SCAN's own conduction band, and would leave the gap if it moved with that edge to HSE06's. Only the nearest neighbours are listed, so longer bonds may be left out.", "The remaining notes are on the crystal's structure and ground state.", "An estimate puts this formula's other structure higher. It rests on a stored DFT result in our DFT code's r²SCAN+rVV10, shifted by a fit to the scale of our DFT code's r²SCAN. Only the shift depends on a structure that a learned potential relaxed."], "on_the_method": {"known_error": "This sort of defect wasn't checked systematically, but donors' levels deeper than 0.1 eV were 0.4 eV from measured ones on average, and anion vacancies' 0.6 eV; formation energies were 0.5 eV off for Schottky and Frenkel pairs, nearly all in halides, and a like calculation of neutral oxygen vacancies was 0.8 eV off."}}, "run_times": {"this_property": ["Our DFT code, r²SCAN single point (8 atoms, 75 k-points): 8 s on 4 vCPUs (Intel Xeon).", "Our DFT code, HSE06 single point with band energies (8 atoms, 75 k-points, bands at 3 k-points): 26 s on 16 vCPUs (AMD EPYC).", "Our DFT code, r²SCAN single point with band energies (8 atoms, 147 k-points, bands at 4 k-points): 10 s on 4 vCPUs (Intel Xeon).", "Our DFT code, r²SCAN DFPT Γ-point phonons, permittivity and Born charges with their ground state (8 atoms, 5×5×5 k-mesh, 8×8×8 k-mesh for the density and further k-points of its own for the field's response): 42 s on 16 vCPUs (AMD EPYC).", "pydefect, finite-size charge corrections, 28 runs: 2 to 5 s each on 4 vCPUs, summing to 78 s.", "Its runs, timed or not, include those on the perfect crystal, and any on an element, but not those behind its hull of competing phases."]}}